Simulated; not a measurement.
{"formula": "ScMg", "space_group": "P4/nmm", "property": "Bader charges", "method": {"name": "r²SCAN, with Bader's analysis of the density", "program": "our DFT code", "known_error": "In our tests on over 100 crystals, our DFT code's and VASP's mean charges of an element differed by 0.01 e in the median, and by about 0.3 e at most, in perchlorates, where our DFT code's match a calculation with all the electrons."}, "notes": ["A Bader charge is not an oxidation state: in a salt it's usually smaller, and in an alloy it also counts how the atoms share the space.", "Our own script averages the atoms' charges, and gives any maximum of the density on a bond between two like atoms of a non-metal or metalloid to those atoms.", "Electrons between the atoms, as in an electride, count as an atom's unless the density has a maximum there."], "caution": "The crystal's structure or ground state is in some doubt; see the notes after the results.", "values": {"mean_charges_e": {"Sc": 0.65, "Mg": -0.37}, "mean_basin_volumes_Å3": {"Sc": 19.6, "Mg": 25.6}, "electrons_outside_the_atoms_per_formula_unit": 0.28}, "structure": {"origin_choice": 2, "cell": {"a": 3.256, "c": 8.949}, "sites": [["Sc", "2c", 0.25, 0.25, 0.1261], ["Mg", "2c", 0.25, 0.25, 0.6185]], "relaxed_in": "r²SCAN", "starting_structure": "a calculated one from the Alexandria database"}, "ground_state": {"method": "r²SCAN", "program": "our DFT code", "energy_above_hull_meV_per_atom": 0, "magnetic_order": "ferromagnetic", "kind_of_order_is_decided_in_this_method": false}, "notes_on_the_results": {"notes": ["The density has maxima away from the nuclei, whose 0.28 electrons per formula unit belong to no atom.", "The basins leave out 5% of the cell, where the density is under 0.001 electrons per bohr³ or belongs to no atom.", "The remaining notes are on the crystal's structure and ground state.", "The magnetic order is undecided, since the lowest states are too close to rank with confidence. DFT often gives a metal weak moments that the real one lacks, so this one's may not be real."]}, "run_times": {"this_property": ["Our DFT code, r²SCAN single point with Bader charges (4 atoms, 2,304 k-points, spin-polarised): 62 s on 4 vCPUs (AMD EPYC)."]}}